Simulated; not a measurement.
{"formula": "CaGe2O5", "space_group": "C2/c", "property": "orbital make-up of the electronic states", "method": {"name": "r²SCAN, with Löwdin's projections of the states", "program": "our DFT code", "known_error": "In our tests on 61 crystals, our DFT code and VASP agreed within 0.05 eV on a centre and 1 point on a share nine times in ten, but another choice of orbitals often changes a share by 10 to 60% of itself, and typically moves a centre by 0.1 eV, or by 0.3 for an early metal's d and 0.7 for a metal's p."}, "notes": ["Our DFT code projects the states on free atoms' orbitals, made orthogonal by Löwdin's method, and our own script averages over energy, so counts and shares are approximate.", "A shell's centre is the mean energy of the middle 80% of its filled states, over all its element's atoms, and its marks are the means around their 10% and 90% points. Its count includes its share of the bonds, so a formally empty shell has one too.", "What a shell has below the lowest energy that is counted, as in the 2s bands of N, O and F, is left out, so its count can be short.", "Energies are from the valence-band top, and states are counted down to −12 eV, or −17 for Ge 4s. A shell may have gaps between its marks, so its centre is a mean and needn't be a level. Weight in a distant band can pull a mark far out, and the centre too.", "The shares of the highest filled and the lowest empty state are means over any states that are degenerate with them. Those within 0.3 eV can differ, since a flatter band nearby can outweigh that state.", "The empty d shell of Ca is projected on for the shares, and not for the counts.", "The d shell of Ca is wide enough to take in part of the neighbours' states, so its weight in the filled states can be too high.", "The remaining notes are on the crystal's structure and ground state.", "A measured crystal that otherwise matches it is reported with a distortion to a lower symmetry, which the calculated one lacks.", "The gap in r²SCAN is typically 20 to 30% too narrow, by our tests."], "caution": "Some of these results are doubtful; see the notes after them.", "values": {"filled_shells": {"Ge 4s": {"electrons_per_atom": 0.6, "centre_eV": -7.72, "lower_mark_eV": -9.2, "upper_mark_eV": -4.8}, "Ge 4p": {"electrons_per_atom": 1.0, "centre_eV": -4.6, "lower_mark_eV": -6.7, "upper_mark_eV": -2.5}, "O 2p": {"electrons_per_atom": 5.1, "centre_eV": -2.57, "lower_mark_eV": -6.1, "upper_mark_eV": -0.8}}, "shares_within_0.3_eV_of_the_valence_band_top_percent": {"O 2p": 96, "Ca 3d": 1, "Ge 4p": 1, "the rest": 2}, "shares_within_0.3_eV_of_the_conduction_band_bottom_percent": {"Ge 4s": 37, "O 2p": 16, "Ge 4p": 1, "Ca 3d": 1, "the rest": 45}, "shares_of_the_highest_filled_state_percent": {"O 2p": 97, "Ca 3d": 1, "the rest": 2}, "shares_of_the_lowest_empty_state_percent": {"Ge 4s": 37, "O 2p": 14, "the rest": 49}}, "structure": {"cell": {"a": 6.559, "b": 8.786, "c": 6.887, "beta": 113.22}, "sites": [["Ca", "4e", 0, 0.3291, 0.25], ["Ge", "4a", 0, 0, 0], ["Ge", "4e", 0, 0.685, 0.25], ["O", "4e", 0, 0.0689, 0.25], ["O", "8f", 0.1055, 0.2019, 0.6017], ["O", "8f", 0.1934, 0.44, 0.9266]], "relaxed_in": "r²SCAN", "starting_structure": "a calculated one from the Materials Project"}, "ground_state": {"method": "r²SCAN", "program": "our DFT code", "energy_above_hull_meV_per_atom": 0, "magnetic_order": "none"}, "notes_on_the_results": {"notes": ["The rest of the states lies in shells that aren't named, such as most elements' outer s, or in no orbital, as between the atoms. At the conduction-band bottom it is so large that the named shells are a poor description. Most metals' empty p shells aren't projected on, so their neighbours' counts and shares take in part of that weight."]}, "run_times": {"this_property": ["Our DFT code, r²SCAN single point with density of states, 2 runs (16 atoms, 100 k-points, 1,089-point k-mesh for the density of states): 23 to 25 s each on 16 vCPUs (AMD EPYC).", "Of these, the runs added for the analysis of the shells used 6.7 vCPU-minutes.", "Of these, the runs added for the analysis of the band edges used 6.1 vCPU-minutes."]}}